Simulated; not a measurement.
{"formula": "Sr2Ag3In4Al", "space_group": "P-4m2", "property": "optical response and colour of a metal", "method": {"name": "r²SCAN", "program": "dft", "known_error": "In our tests on 21 metals, its reflectance near 633 nm missed the measured one by 4 percentage points in the median, but by 19 to 28 in copper, TiN and AuAl₂, and in an earlier test by 38 in VN."}, "notes": ["The spectrum is that of independent particles, without local fields or spin–orbit coupling. The free electrons' damping isn't calculated, but taken as 0.1 eV. The transitions between bands are smeared by 0.1 eV, and their lifetimes, which would smooth peaks and dips, are left out.", "A reflectance is a flat surface's at normal incidence, and the colour is that of its mirror reflection in daylight. They and ε are means over polarisations. The film is free-standing and has that mean ε, and the sunlight is AM1.5G. The sphere is far smaller than the wavelength, and a value for a range is a mean over photon energy. The dip is the lowest clear local minimum from 390 to 750 nm, and its place is only rough.", "r²SCAN puts the filled d bands of Ag too high, so any transitions from them begin too low, in a true metal by some tenths of an eV.", "The lowest plasmon is taken as the first energy at which ε₁ rises through zero with an ε₂ under 2, or under 5 if that zero is sharp. The strongest peak of energy loss can lie far higher. Over 8 eV ε₁ often grazes zero, so the plasmon can be many eV wide, and another zero could have counted. Its energy hasn't been tested against measurement."], "structure": {"cell": {"a": 4.585, "c": 11.988}, "sites": [["Sr", "2g", 0, 0.5, 0.2483], ["Ag", "1a", 0, 0, 0], ["Ag", "2g", 0, 0.5, 0.6393], ["In", "1c", 0.5, 0.5, 0.5], ["In", "1d", 0, 0, 0.5], ["In", "2g", 0, 0.5, 0.8672], ["Al", "1b", 0.5, 0.5, 0]], "relaxed_in": "r²SCAN", "starting_structure": "a calculated one from the Alexandria database"}, "values": {"unscreened_plasma_energy_of_free_electrons_eV": 5.25, "least_unscreened_plasma_energy_over_polarisations_eV": 4.28, "polarisation_of_plasmon_and_onset": "across c", "lowest_plasmon_eV": 10.76, "interband_onset_eV": null, "reflectance_percent": {"450 nm": 49, "550 nm": 57, "633 nm": 61, "650 nm": 61}, "permittivity_at_633_nm": {"ε1": -8.2, "ε2": 16}, "dip_in_reflectance": {"wavelength_nm": 470, "reflectance_percent": 47}, "interband_ε2": {"0.5 eV": 94, "0.75 eV": 40, "1 eV": 20, "1.25 eV": 17, "1.5 eV": 16, "2 eV": 15, "3 eV": 11, "5 eV": 3.9}, "plasmonic_quality_−ε1/ε2_at_633_nm": 0.52, "colour_CIELAB": {"L*": 80, "a*": 3, "b*": 7, "C*": 8}, "sunlight_absorbed_by_an_opaque_piece_percent": 34, "daylight_through_a_10_nm_film_percent": 35, "width_of_hyperbolic_range_eV": 0.0, "absorption_of_a_small_sphere_in_water_um2_per_um3": {"400 to 700 nm": 22, "700 to 1350 nm": 5.8}, "mean_interband_ε2_from_800_to_2500_nm": 32}, "ground_state": {"method": "r²SCAN", "program": "dft", "energy_above_hull_meV_per_atom": 53, "magnetic_order": "none"}, "notes_on_the_results": {"notes": ["The free electrons' plasma energy is 5.25 eV (5.7 across c and 4.3 along c). The plasmon is given for light polarised across c, where the crystal conducts best. With the transitions between bands, the lowest plasmon lies at 10.76 eV, where that polarisation's ε₁ rises through zero and ε₂, with the free electrons' part, is 0.68.", "Up to 8 eV, the mean ε₂ of the transitions between bands has a local peak of 12 at 2.8 eV. For light polarised across c, the ε₂ of the transitions between bands is already over 1 at 0.3 eV, the lowest energy that is looked at, so no onset is given. A clear window, in which it stays under 1 just above the plasmon, is looked for only where the plasmon lies under 5 eV.", "At 633 nm, by axis, ε is −10 + 20i across c and −4.5 + 7.6i along c. Depending on the polarisation, it reflects 65% across c and 54% along c, a contrast of 11 points.", "The absorption of a small sphere of it in water has no strong, clear peak between 0.5 and 5 eV, but rises to 134 μm² per μm³ by 5 eV. The sphere's plasmon needs ε₁ near −3.5 and a small ε₂.", "From 2.35 eV to 2.92 eV, ε₁ is negative for one polarisation and positive for another, and that is the widest of several such stretches. But to count as hyperbolic it has to be larger in size than ε₂ in both, and no such range is 0.05 eV wide. Within that stretch it comes nearest at 2.60 eV, where ε is −4.2 + 9.7i across c and 3.4 + 9.5i along c."]}, "run_times": {"this_property": ["r²SCAN single point with independent-particle optics (10 atoms, 256 k-points, 128-point k-mesh for the optics, 149 bands, k·p interpolation between the k-points): 2.0 min on 4 vCPUs (AMD EPYC)."]}}